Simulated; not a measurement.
{"formula": "CdP2", "space_group": "P4_32_12", "property": "point defect", "of": {"defect": "Cd vacancy"}, "method": {"name": "r²SCAN supercell at one k-point, searched from several starting structures in PBEsol, corrected for its size, and set against HSE06's band edges", "program": "VASP 6.6.1, with our DFT code for the band edges and the permittivity, and pydefect 0.10.1 for the correction", "known_error": "This sort of defect wasn't checked systematically, but donors' levels deeper than 0.1 eV were 0.4 eV from measured ones on average, and anion vacancies' 0.6 eV; formation energies were 0.5 eV off for Schottky and Frenkel pairs, nearly all in halides, and a like calculation of neutral oxygen vacancies was 0.8 eV off."}, "notes": ["Charges from +2 to −2 were calculated, in a supercell of 96 atoms whose images lie 10.6 Å apart. There, at one mean-value k-point, away from Γ, VASP relaxed 15 defect structures with PBEsol, and then, with r²SCAN, the best at each charge that the defect held. A relaxation stops, often at its first step in the second functional, once it is predicted to gain under 4 meV more in the first or 8 meV in the second, and that gain is counted. One that runs out of steps may have up to 50 meV left. The size correction (after Kumagai and Oba) uses a static permittivity of 10.4 to 10.8 by axis.", "Two or more of the vacancy's holes can bond the anions around it in many ways, and the search began from few of those. In our tests on cations' vacancies a wider one lowered some states by over 1 eV, and changed the stable charges of 25 of 38, mostly by adding a positive one low in the gap. So at the charges that hold that many holes the energy may be too high, and a stable charge or a level may be missing or wrong.", "The remaining notes are on the crystal's structure and ground state.", "The gap in r²SCAN is typically 20 to 30% too narrow, by our tests."], "caution": "Some of these results are doubtful; see the notes after them.", "structure": {"cell": {"a": 5.317, "c": 19.838}, "sites": [["Cd", "8b", 0.1264, 0.3477, 0.2016], ["P", "8b", 0.0202, 0.0231, 0.626], ["P", "8b", 0.1925, 0.7147, 0.4348]], "relaxed_in": "r²SCAN", "starting_structure": "a calculated one from the Materials Project"}, "values": {"host_band_gap_eV": 2.14, "stable_charges": [1, -1, -2], "further_charges_may_be_stable": true, "transition_levels": [{"charges": "+1/-1", "above_valence_band_eV": null, "below_conduction_band_eV": null}, {"charges": "-1/-2", "above_valence_band_eV": 0.84, "below_conduction_band_eV": 1.3}], "formation_energy_with_fermi_level_at_valence_band_top_eV": {"+1": null, "0": 2.73, "-1": 3.0, "-2": 3.84}, "formation_energy_with_fermi_level_in_mid_gap_eV": 1.7, "growth_for_these_energies": {"favours_the_defect": "most", "chemical_potentials_from_elements_at_0_K_eV": {"Cd": -0.51}, "in_equilibrium_with": ["solid CdP₄ from the Materials Project"]}, "opposite_growth": {"chemical_potentials_from_elements_at_0_K_eV": {"Cd": -0.07}, "in_equilibrium_with": ["solid Cd₃P₂ from the Materials Project"], "adds_to_formation_energy_eV": 0.44}, "unpaired_electrons": {"+1": 1, "-1": 1, "-2": 0}, "capture_of_a_carrier": {"charge_before": -1, "captures": "electron", "zero_phonon_line_eV": 1.3, "relaxation_energy_eV": 0.1, "mean_phonon_energy_meV": null, "huang_rhys_factor": null, "classical_barrier_to_nonradiative_capture_eV": null, "emission_peak_if_radiative_eV": 1.2, "emission_width_at_300_K_eV": 0.17}}, "ground_state": {"method": "r²SCAN", "program": "our DFT code", "energy_above_hull_meV_per_atom": 0, "magnetic_order": "none"}, "notes_on_the_results": {"notes": ["Aligned by the mean electrostatic potential, HSE06's valence-band top lies 0.28 eV below r²SCAN's, and its conduction-band bottom 0.20 eV above r²SCAN's, whose gap is 1.67 eV with the supercell's settings. Unless it is said below, a deep level stays put while those edges move, so its depth changes by that edge's shift.", "At a charge of +1 the hole has a wide orbital made of the band's own states, so that hole's energy is counted from the valence-band top, and moves with it from r²SCAN to HSE06.", "At a charge of −1, with one unpaired electron and 47% of the atoms' spin on three P, its 4 nearest P (at first 2.55 to 2.60 Å away) move about 0.15 Å inwards. At a charge of +1, with one unpaired electron and 50% of the atoms' spin on three P, its 4 nearest P (at first 2.55 to 2.60 Å away) move by up to 0.1 Å outwards and 0.1 Å inwards. At a charge of −2, its 4 nearest P (at first 2.55 to 2.60 Å away) move about 0.2 Å inwards.", "At a charge of −1 the defect can capture an electron from the conduction-band bottom, which frees 1.30 eV. The atoms then move, by 2.2 amu^½ Å in mass-weighted distance, and give 0.10 eV to phonons, so the emission peaks at 1.20 eV. Of that relaxation, 0.02 eV is the correction for the cell's size, mostly for the ions' polarisation beyond it. The motion and its forces are only those within the cell. They relax too little within the cell for the phonons' energy to be told from noise, but by a classical estimate the band is 0.17 eV wide at half its height at 300 K. As it came, that energy is 25 meV, for a Huang–Rhys factor of 4.1, which is only for information. The two states' parabolas cross 3.5 eV up, which is the classical barrier to capture without light. Any error in HSE06's gap passes into these energies. With so little relaxation the barrier can't be told from noise either. In our tests in GaN, this method's emission peaks were 0.15 to 0.9 eV too low.", "These numbers aren't settled, and are only for information. With the Fermi level at the valence-band top, the formation energy came out at 2.71 eV at a charge of +2 and 2.44 eV at +1. Counted from the valence-band top, the runs put the level (+1/−1) at 0.28 eV.", "With the Fermi level less than 0.22 eV below the conduction-band bottom its energy is below zero, so it would form until it had pushed the Fermi level back.", "The energy at a charge of +1 and the levels beside it aren't settled, since they turn on whether one of its orbitals shifts with a band edge from r²SCAN to HSE06."]}, "run_times": {"this_property": ["Our DFT code, r²SCAN single point (24 atoms, 18 k-points): 18 s on 4 vCPUs (AMD EPYC).", "Our DFT code, HSE06 single point with band energies (24 atoms, 18 k-points, bands at 4 k-points): 2.9 min on 16 vCPUs (AMD EPYC).", "Our DFT code, r²SCAN single point with band energies (24 atoms, 36 k-points, bands at 4 k-points): 22 s on 4 vCPUs (AMD EPYC).", "Our DFT code, r²SCAN DFPT Γ-point phonons, permittivity and Born charges with their ground state (24 atoms, 32 k-points, further k-points of its own for the field's response): 2.2 min on 16 vCPUs (AMD EPYC).", "pydefect, finite-size charge corrections, 17 runs: 2 to 4 s each on 4 vCPUs, summing to 48 s.", "Its runs, timed or not, include those on the perfect crystal, and any on an element, but not those behind its hull of competing phases."]}}